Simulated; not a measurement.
{"formula": "MoCrCoIr", "space_group": "Pmmm", "property": "orbital make-up of the electronic states", "method": {"name": "r²SCAN, with Löwdin's projections of the states", "program": "our DFT code", "known_error": "In our tests on 61 crystals, our DFT code and VASP agreed within 0.05 eV on a centre and 1 point on a share nine times in ten, but another choice of orbitals often changes a share by 10 to 60% of itself, and typically moves a centre by 0.1 eV, or by 0.3 for an early metal's d and 0.7 for a metal's p."}, "notes": ["Our DFT code projects the states on free atoms' orbitals, made orthogonal by Löwdin's method, and our own script averages over energy, so counts and shares are approximate.", "A shell's centre is the mean energy of the middle 80% of its filled states, over all its element's atoms, and its marks are the means around their 10% and 90% points. Its count includes its share of the bonds, so a formally empty shell has one too.", "Energies are from the Fermi level, and states are counted down to −12 eV, or −17 for Mo 4d and Cr 3d. A shell may have gaps between its marks, so its centre is a mean and needn't be a level. Weight in a distant band can pull a mark far out, and the centre too.", "Densities of states are of both spins, and are converged to about 5%, except beside narrow peaks and in dips. Those at the Fermi level are averaged over about 0.1 eV, so beside a steep edge they take in its tail.", "The rest of the states lies in shells that aren't named, such as most elements' outer s, or in no orbital, as between the atoms. Most metals' empty p shells aren't projected on, so their neighbours' counts and shares take in part of that weight.", "These states are calculated without spin–orbit coupling, which would split Ir 5d.", "The remaining notes are on the crystal's structure and ground state.", "r²SCAN puts the magnetic metals Cr, Fe and Co too low in energy beside many of their compounds, so one that has been made can seem unstable, most of all where that element is among its competing phases.", "r²SCAN can give a metal moments that are too large, or that the real one lacks, and can choose the wrong order."], "structure": {"cell": {"a": 3.686, "b": 3.816, "c": 3.765}, "sites": [["Mo", "1a", 0, 0, 0], ["Cr", "1d", 0.5, 0, 0.5], ["Co", "1f", 0.5, 0.5, 0], ["Ir", "1g", 0, 0.5, 0.5]], "relaxed_in": "r²SCAN", "starting_structure": "a calculated one from the Alexandria database"}, "values": {"filled_shells": {"Mo 4d": {"electrons_per_atom": 5.3, "centre_eV": -2.92, "lower_mark_eV": -5.4, "upper_mark_eV": -0.6}, "Cr 3d": {"electrons_per_atom": 5.0, "centre_eV": -2.07, "lower_mark_eV": -4.8, "upper_mark_eV": -0.4}, "Co 3d": {"electrons_per_atom": 7.7, "centre_eV": -2.21, "lower_mark_eV": -4.4, "upper_mark_eV": -0.6}, "Ir 5d": {"electrons_per_atom": 7.9, "centre_eV": -3.57, "lower_mark_eV": -5.3, "upper_mark_eV": -1.1}}, "states_at_the_fermi_level_per_eV_per_atom": 0.81, "mean_states_per_eV_per_atom_in_ranges_from_the_fermi_level": {"−1.5 to 0 eV": 1.29, "−0.3 to 0 eV": 0.99, "0 to 0.3 eV": 0.62, "0 to 1.5 eV": 0.81}, "shares_at_the_fermi_level_percent": {"Cr 3d": 26, "Co 3d": 26, "Mo 4d": 19, "Ir 5d": 17, "the rest": 12}, "states_at_the_fermi_level_per_eV_per_atom_of_its_element": {"Mo 4d": 0.61, "Cr 3d": 0.85, "Co 3d": 0.83, "Ir 5d": 0.56}}, "ground_state": {"method": "r²SCAN", "program": "our DFT code", "energy_above_hull_meV_per_atom": 151, "magnetic_order": "ferrimagnetic"}, "notes_on_the_results": {"notes": ["Within 1.5 eV of the Fermi level the density of states, per eV and atom and averaged over about 0.1 eV, is highest (1.75) at the lower end of that range. Within 1.5 eV of the Fermi level it is lowest (0.52) at +0.35 eV."]}, "run_times": {"this_property": ["Our DFT code, r²SCAN single point with density of states (4 atoms, 900 k-points, 5,202-point k-mesh for the density of states, spin-polarised): 22 s on 16 vCPUs (AMD EPYC)."]}}